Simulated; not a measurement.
{"formula": "BaSrPtO3", "space_group": "C2/m", "property": "band gap", "method": {"name": "HSE06, without phonons or spin–orbit coupling, but for the values that name the coupling", "program": "dft", "known_error": "We have no test on such crystals, and in our tests on nine compounds of Pd, Pt or Ir without moments, none an oxide, fluoride or chloride, HSE06 missed the measured gap by 0.3 eV on average, either way."}, "notes": ["The change that spin–orbit coupling makes to the gap is from HSE06 made self-consistent with it.", "Coordinates of k are in the reciprocal axes of the conventional cell."], "structure": {"cell": {"a": 13.577, "b": 4.006, "c": 7.556, "beta": 106.12}, "sites": [["Ba", "4i", 0.1444, 0, 0.0743], ["Sr", "4i", 0.148, 0, 0.5717], ["Pt", "4i", 0.4995, 0, 0.7456], ["O", "4i", 0.0007, 0, 0.712], ["O", "4i", 0.3406, 0, 0.6602], ["O", "4i", 0.3425, 0, 0.1814]], "relaxed_in": "r²SCAN", "starting_structure": "a calculated one from the Alexandria database"}, "values": {"band_gap_eV": 2.16, "gap_type": "direct", "valence_top_at": "zone-boundary point k = (0.5, 0.5, 0)", "conduction_bottom_at": "zone-boundary point k = (0.5, 0.5, 0)", "least_direct_gap_eV": 2.16, "band_gap_with_spin_orbit_eV": 2.01, "least_direct_gap_with_spin_orbit_eV": 2.01}, "ground_state": {"method": "r²SCAN", "program": "dft", "energy_above_hull_meV_per_atom": 6, "band_gap_eV": 0.88, "band_gap_with_spin_orbit_eV": 0.9, "magnetic_order": "none"}, "run_times": {"this_property": ["HSE06 single point with band energies, 2 runs (12 atoms): 15 s (25 k-points, bands at 2 k-points) and 26 s (80 k-points, bands at 4 k-points) on 16 vCPUs (AMD EPYC).", "HSE06+SOC single point with band energies (12 atoms, 25 k-points, bands at 2 k-points): 90 s on 16 vCPUs (AMD EPYC).", "Together these used 35 vCPU-minutes."]}}